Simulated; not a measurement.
{"formula": "Sc4ZrCu", "space_group": "P4/mmm", "property": "Bader charges", "method": {"name": "r²SCAN, with Bader's analysis of the density", "program": "our DFT code", "known_error": "In our tests on over 100 crystals, our DFT code's and VASP's mean charges of an element differed by 0.01 e in the median, and by about 0.3 e at most, in perchlorates, where our DFT code's match a calculation with all the electrons."}, "notes": ["Sites are numbered by element in the order of the structure's list, and are given only where an element's atoms differ by 0.05 e or more.", "A Bader charge is not an oxidation state: in a salt it's usually smaller, and in an alloy it also counts how the atoms share the space.", "Our own script averages the atoms' charges, and gives any maximum of the density on a bond between two like atoms of a non-metal or metalloid to those atoms.", "Electrons between the atoms, as in an electride, count as an atom's unless the density has a maximum there."], "structure": {"cell": {"a": 3.205, "c": 12.928}, "sites": [["Sc", "2g", 0, 0, 0.3751], ["Sc", "2h", 0.5, 0.5, 0.1752], ["Zr", "1a", 0, 0, 0], ["Cu", "1d", 0.5, 0.5, 0.5]], "relaxed_in": "r²SCAN", "starting_structure": "a calculated one from the Alexandria database"}, "values": {"mean_charges_e": {"Sc": 0.92, "Zr": -1.56, "Cu": -2.14}, "charges_of_unlike_sites_e": {"Sc1": 0.98, "Sc2": 0.87}, "mean_basin_volumes_Å3": {"Sc": 17.2, "Zr": 36.4, "Cu": 27.7}}, "ground_state": {"method": "r²SCAN", "program": "our DFT code", "energy_above_hull_meV_per_atom": 64, "magnetic_order": "none"}, "run_times": {"this_property": ["Our DFT code, r²SCAN single point with Bader charges (6 atoms, 676 k-points): 31 s on 4 vCPUs (Intel Xeon)."]}}